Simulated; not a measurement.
{"formula": "SrSiF6", "space_group": "R-3m", "property": "electronic permittivity and Born charges", "method": {"name": "HSE06 perturbation theory, with the ions held, on the structure from r²SCAN", "program": "dft", "known_error": "In our tests of HSE06 on 19 crystals without moments, the electronic permittivity was typically 2% from the measured one, and at worst 35% too low."}, "notes": ["The indices and the reflectance, at normal incidence, hold well below the gap and above the vibrations, and the polarisability is by Clausius and Mossotti's relation. A single permittivity is a mean over directions, and the single index and the reflectance follow from the mean electronic permittivity. The principal indices are listed lowest first, and the birefringence is their spread.", "Tensors have x along a and y in the plane of a and b, and a Born tensor is that of the atom at its site's listed position, with a row for each direction of the field.", "The structure's stability wasn't tested in HSE06.", "The remaining notes are on the crystal's structure and ground state.", "The gap of a halide in r²SCAN is typically 25 to 35% too narrow, by our tests."], "caution": "The crystal's structure or ground state is in some doubt; see the notes after the results.", "structure": {"cell": {"a": 6.968, "c": 6.643}, "sites": [["Sr", "3a", 0, 0, 0], ["Si", "3b", 0, 0, 0.5], ["F", "18h", 0.1129, 0.8871, 0.651]], "relaxed_in": "r²SCAN", "starting_structure": "a calculated one, made by putting other elements into a structure from the Materials Project or the Crystallography Open Database and relaxing it with the learned potential PET-OMat"}, "values": {"electronic_permittivity": 2.08, "refractive_index": 1.44, "principal_refractive_indices": [1.435, 1.435, 1.457], "birefringence": 0.022, "reflectance_below_the_gap": 0.033, "electronic_polarisability_Å3_per_formula_unit": 5.89, "electronic_permittivity_tensor": [[2.06, 0, 0], [0, 2.06, 0], [0, 0, 2.12]], "born_charges_e": [{"site": "Sr", "mean": 2.54, "tensor": [[2.51, 0, 0], [0, 2.51, 0], [0, 0, 2.59]]}, {"site": "Si", "mean": 3.54, "tensor": [[3.45, 0, 0], [0, 3.45, 0], [0, 0, 3.71]]}, {"site": "F", "mean": -1.01, "tensor": [[-1.14, 0.26, -0.18], [0.26, -0.84, 0.1], [-0.18, 0.11, -1.05]]}]}, "ground_state": {"method": "r²SCAN", "program": "dft", "energy_above_hull_meV_per_atom": 0, "magnetic_order": "none"}, "notes_on_the_results": {"notes": ["The remaining notes are on the crystal's structure and ground state.", "Learned potentials relaxed some other structures of this formula and put them higher, and DFT didn't calculate them, so one may still be lower."]}, "run_times": {"this_property": ["HSE06 single point (8 atoms, 54 k-points): 7 s on 16 vCPUs (AMD EPYC).", "HSE06 DFPT permittivity and Born charges with their ground state (8 atoms, 54 k-points, further k-points of its own for the field's response): 29 s on 16 vCPUs (AMD EPYC).", "Together these used 9.6 vCPU-minutes."]}}